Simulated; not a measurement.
{"formula": "Hg2CdTeSe2", "space_group": "Cmc2_1", "property": "lattice thermal conductivity", "of": {"temperature_K": 300}, "method": {"name": "the phonons' Boltzmann equation with three-phonon, four-phonon and isotope scattering but none by electrons, and wave-like tunnelling between branches, on forces from r²SCAN+rVV10", "program": "The DFT code, phono3py 4.13 and FourPhonon 1.3, with our own scripts for the force constants", "known_error": "In our tests near 300 K, some in PBEsol, crystals that were too anharmonic for this method or had imaginary modes came out at 0.3 to 4 times the measured value."}, "notes": ["Hg and Cd are ordered here on sites with like surroundings, over which a real sample may mix them at random. The conductivity is the ordered model's. Scattering by disorder is left out, so the disordered alloy's may be several times lower, above all where it mixes unlike masses.", "The supercells' electrons are smeared by 0.2 eV, which weakens any anomaly that comes from the Fermi surface.", "Wavevectors q are in the reciprocal axes of the conventional cell.", "The values leave out spin–orbit coupling."], "caution": "Some of these results are doubtful; see the notes after them.", "structure": {"cell": {"a": 13.253, "b": 7.657, "c": 7.261}, "sites": [["Hg", "8b", 0.1714, 0.1624, 0], ["Cd", "4a", 0, 0.3137, 0.4726], ["Te", "4a", 0, 0.3329, 0.861], ["Se", "8b", 0.1694, 0.1632, 0.3675]], "relaxed_in": "r²SCAN+rVV10", "starting_structure": "a calculated one from the Alexandria database"}, "values": {"conductivity_W_per_m_K": null}, "ground_state": {"method": "r²SCAN+rVV10", "program": "dft", "energy_above_hull_meV_per_atom": 43, "magnetic_order": "none"}, "notes_on_the_results": {"notes": ["The conductivity isn't settled, since at 300 K the calculated widths of its phonons are on average 10.8% of their frequencies, and we trust this perturbation theory only up to 8%. Without four-phonon scattering, whose calculated rates are unsure once they are so high, the mean width would be 4.5%. The fitted force constants give no imaginary phonon.", "The solution itself came to 0.36 W/(m K), as a mean over directions. That and the figures below may be far off, and count as no values. In our tests, crystals that were too anharmonic mostly came out at 0.4 to 0.9 times their measured conductivities, but CuI at 4 times. The force constants were fitted to the forces in 118 randomly displaced supercells, without the long-range forces of Born charges, which need a gap.", "By direction, the solution came to 0.34 W/(m K) along a, 0.35 along b and 0.40 along c.", "In r²SCAN+rVV10 the crystal has no gap, or one of under 0.1 eV. Heat that electrons carry, which is most of a good metal's, is left out, and so is their scattering of phonons. In our test, InAs, InSb and black phosphorus, whose calculated gaps are under 0.1 eV, came within 13% of their measured conductivities. Cu, TiC and θ-TaN came within 15% of the lattice's part in published calculations that have that scattering, but W was 4 times as high. Al was about 2 to 3.5 times as high as published even without it. TiN, HfN, TaC and NbC, which were checked for their high values, were 4 to 9 times as high as published lattice parts.", "The heat capacity is 1.31 MJ/(m³ K). In displacements as large as classical thermal motion's, the cubic forces are 27% of the harmonic ones. The strongest bonds set that figure, which says little of a loosely held atom. Over all the modes, most of which carry little heat, the phonons' widths are on average 10.8% of their frequencies, and would be 4.5% without four-phonon scattering. Four-phonon collisions make 45% of the scattering of those that carry the heat.", "Half of the heat is carried by phonons below 31 cm⁻¹, and nine tenths below 80, in a spectrum that reaches 188 and whose widest gap runs from 101 to 126. Half is carried by free paths of over 4.4 nm, in modes that hold 1.2% of the heat capacity. Half is carried by phonons that are faster than 1.2 km/s, and half by those that live longer than 2.4 ps. These medians follow whichever modes still carry the heat, so more scattering can raise them.", "By frequency, in steps of 10 cm⁻¹ from zero, the shares of the heat are 21, 22, 7, 4, 6, 10, 11, 10 and 6%, with 4% above 90. By branch, counted from the lowest at each wavevector, the first 6 carry 21, 19, 1, 2, 2 and 1%, and the other 30 together 54%.", "These are the 8 modes with the largest shares of the heat on this mesh of 810 wavevectors, each with its number of equivalent wavevectors, its frequency, speed and lifetime, and their joint share: branch 1 at q = (0, 0, 1/9), ×2, 6 cm⁻¹, 1.1 km/s, 100 ps, 2.6%; branch 2 at q = (0, 1/9, 1/9), ×4, 10 cm⁻¹, 1.4 km/s, 37 ps, 2.4%; branch 1 at q = (0, 1/9, 1/9), ×4, 8 cm⁻¹, 1.1 km/s, 55 ps, 2.3%; branch 1 at q = (1/5, 0, 1/9), ×4, 9 cm⁻¹, 1.2 km/s, 47 ps, 2.3%; branch 2 at q = (1/5, 1/9, 0), ×4, 9 cm⁻¹, 1.2 km/s, 48 ps, 2.3%; branch 2 at q = (1/5, 0, 0), ×2, 6 cm⁻¹, 1.2 km/s, 70 ps, 2.2%; branch 2 at q = (0, 0, 1/9), ×2, 6 cm⁻¹, 1.1 km/s, 81 ps, 2.1%; branch 1 at q = (1/5, 1/9, 1/9), ×8, 10 cm⁻¹, 1.1 km/s, 27 ps, 2.1%. The modes nearest Γ also stand for the longer waves that the mesh misses, so their shares, and those of the lowest frequencies, depend on the mesh. The four-phonon rates are sampled at random, so the lifetime and share of a mode that is scattered mostly that way can be far off.", "It would be 161% higher without four-phonon scattering, the same with one isotope of each element, and the same by relaxation times, which treat every collision as resisting the flow. The rise without four-phonon scattering is more than those collisions' share suggests, partly since it rests on modes with little other scattering, which are sampled coarsely. Tunnelling between modes gives 30% of it, or 0.11 W/(m K), which is left out of the shares of the heat above. Our own correction for the longest sound waves, which phono3py's mesh samples poorly, gives 8% of the conductivity. In grains of 100 nm, whose walls scatter every phonon, it is 0.32 W/(m K), or 89% as much. Of the heat in those grains, tunnelling aside, half is carried below 46 cm⁻¹ and nine tenths below 83, and the lowest three branches carry 32%. With the bulk crystal's tunnelling, the conductivity within such a grain is 0.31 W/(m K) along a, 0.31 along b and 0.36 along c. Tunnelling isn't calculated again for the mean values without four-phonon scattering, with one isotope of each element and in grains, but is held at 0.11 W/(m K).", "By the fitted force constants, the lowest optical mode at Γ is 16 cm⁻¹, moving the atoms mostly along b, with 78% of its kinetic energy on Hg and 15% on Se; and the lowest mode of the waves that double the cell, at q = (0, 0, 1/2), is 13 cm⁻¹, with 81% of its kinetic energy on Hg and 14% on Se. Under 40 cm⁻¹ the fit can be off by tens of cm⁻¹, and can hide a weak instability.", "At 300 K its phonons are strongly damped. Heat then also shifts their frequencies, which is left out, and can change the value by a third or more.", "A separate calculation of its harmonic spectrum, by frozen waves, found no imaginary mode at its own wavevectors.", "The remaining notes are on the crystal's structure and ground state.", "The ground state's bands, in r²SCAN+rVV10, touch or overlap only slightly, and that functional can close a real gap."]}, "run_times": {"this_property": ["Drawing of randomly displaced supercells: 1 s on 4 vCPUs (Intel Xeon).", "r²SCAN+rVV10 single point, 122 runs: from 30 s (36 atoms, 16 k-points) to 1.9 min (60 atoms, 25 k-points) on 16 vCPUs, summing to 2.3 h.", "phono3py and FourPhonon, phonon Boltzmann transport with three-phonon scattering and randomly sampled four-phonon processes, after a fit of force constants to given forces (12 atoms, 810 three-phonon q-points): 3.7 min on 16 vCPUs (Intel Xeon).", "Together these used 38 vCPU-hours."]}}